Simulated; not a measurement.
{"material": "amorphous SiO₂/largely crystalline HfO₂ with an oxide layer of Ce", "family": "dipole layers between amorphous silica and largely crystalline hafnia", "design": {"dopant": "Ce", "codopant": null, "share": 50}, "added_cations_1e14_per_cm2": {"Ce": 7.26}, "method": "Learned potentials made this structure. NEP89 quenched the two films, and PET-MAD relaxed them, and then, with every mass set to 25 u, melted the middle of the stack at 5000 K, held it at 3200 K for 4.5 ps, cooled it to 1400 K in 9 ps and then to 100 K, and relaxed it. r²SCAN at 500 eV (PAW, Γ point, dipole correction) then relaxed it for up to 12 steps, towards 0.12 eV/Å. Atoms tagged 0 stayed where the potentials put them, and those tagged 2 moved as one body. The undoped stacks' and crystalline oxides' values were calculated beforehand in the DFT code, with the same PAW files. A threshold shift is the vacuum step of a blank, which is the same stack with a layer of HfO₂, less this stack's.", "check_against_measurements": "This method missed its check: for six elements, differences between mean shifts were 0.32 V off, where 0.25 was allowed and predicting no change gives 0.44. That supports a large change's direction, and not its size. The other quantities are unchecked. No measured shift was compared for Ce.", "limits": "There is no silicon channel, gate metal or fixed charge, and the layer was put at the interface by hand. The potentials have no explicit long-range electrostatics. PET-MAD's energies favour large dipoles more than r²SCAN's do, so it probably exaggerates differences between layers. The slab's free faces can set its gap. The melt's height is fixed by an assumed volume for each oxide, which the added thickness mostly repeats.", "note": "This is one small glass. Its step scatters from glass to glass by 0.6 to 1.2 V, depending on the layer, so only the mean of many is a prediction. A state's shares are as the DFT code divides it among the atoms, and another division would give other shares.", "zero_of_the_shifts": "The blank only adds HfO₂ to HfO₂, which should shift nothing, yet its vacuum step lies 0.26 ± 0.05 V from that of the stack with no layer, for an unknown cause. So the zero of these shifts is unsure by about that much, and those from the blank were mostly more negative than the measured ones.", "threshold_shift_of_all_cells_V": {"mean": -0.481, "standard_error": 0.057, "cells": 124, "mean_from_the_stack_with_no_layer": -0.22}, "left_out_of_the_mean_because": "the gap was under 0.2 eV", "r2SCAN": {"vacuum_step_hafnia_less_silica_eV": 1.582, "slab_gap_eV": 0.194, "highest_filled_state_shares": {"Si": 0.0, "O": 0.94, "Hf": 0.05, "Ce": 0.01}, "lowest_empty_state_shares": {"Si": 0.0, "O": 0.03, "Hf": 0.0, "Ce": 0.97}, "threshold_shift_V": -1.979, "largest_force_left_eV_per_angstrom": 0.093, "dopants": {"Ce": {"effective_coordination_number": 4.74, "oxygen_bond_angstrom": 2.206, "share_of_its_oxygens_on_Si": 0.53, "share_of_its_oxygens_on_Hf": 0.5}}, "Si_O_Si_bridges": 38, "oxygens_on_one_Si": 20, "O_O_bonds": 0}, "structure_from_the_learned_potentials": {"cell_angstrom": [10.5, 10.5, 31.0], "elements": "Si O O Si Si Si Si O O Si Si O Si O O O O O O Si O O Si O O O O Si O Si O Si O O O O O O Si O O O Si O Si O Si Si O Si O Si Si O O Si O O O O O O O Si O Si O O O O O O O O O O Hf O O O O O O Hf Hf O Hf Hf Hf Hf O Hf O O Hf Hf Hf O O O O O O Hf Hf O O O O O O O Hf O O Hf O O O O O Hf O Hf O O O O O O O Hf O Hf O Hf Hf O O O Hf O Hf Hf Ce Ce Ce O O O O O Ce O O O O O O O O Ce O Ce Ce O O Ce", "tags": "111001111100101010001101100110101000101010111000011100101001101101110101111211211211111112111211211121221121112122111221211122121221121121112211111111111111111111111111", "positions_angstrom": [[9.346, 0.636, 13.426], [4.582, 4.826, 10.688], [9.771, 1.981, 12.513], [3.596, 3.694, 6.85], [5.059, 10.08, 8.67], [8.26, 4.136, 15.043], [2.659, 4.878, 14.569], [9.75, 9.872, 12.483], [7.8, 7.103, 16.437], [8.816, 6.031, 17.114], [6.963, 6.134, 8.437], [6.933, 4.547, 8.728], [10.157, 9.174, 11.099], [4.485, 0.013, 5.459], [4.188, 6.959, 12.134], [4.47, 0.942, 7.973], [8.617, 4.187, 13.462], [0.477, 1.61, 8.117], [4.698, 9.013, 7.522], [1.615, 8.083, 7.309], [10.283, 0.635, 14.713], [10.326, 5.843, 9.551], [4.222, 6.594, 6.803], [0.072, 4.266, 11.641], [8.108, 3.483, 11.0], [10.227, 4.294, 7.459], [6.672, 10.283, 8.836], [5.505, 7.392, 13.145], [2.175, 0.085, 12.823], [5.058, 1.201, 6.456], [8.666, 2.717, 15.706], [3.952, 9.093, 6.058], [9.932, 10.317, 9.915], [4.401, 7.62, 5.522], [2.312, 8.982, 6.099], [0.42, 6.954, 7.236], [0.986, 8.692, 16.14], [8.428, 6.353, 7.735], [4.309, 3.381, 9.958], [5.656, 6.439, 7.545], [1.187, 8.665, 11.024], [4.059, 3.789, 8.397], [4.267, 8.997, 17.341], [3.269, 2.564, 10.845], [7.259, 3.28, 9.645], [4.502, 2.638, 6.006], [7.608, 0.792, 7.937], [0.862, 3.185, 7.934], [8.03, 2.126, 8.809], [7.588, 7.724, 11.082], [10.144, 6.745, 17.717], [0.854, 4.921, 10.391], [9.959, 5.845, 7.975], [2.048, 3.235, 6.834], [9.199, 7.833, 10.972], [10.395, 0.1, 8.37], [6.944, 7.002, 9.781], [1.39, 3.783, 9.36], [3.802, 5.15, 6.201], [4.497, 9.885, 10.144], [3.785, 10.213, 16.37], [8.996, 0.065, 7.508], [3.92, 4.567, 15.533], [3.539, 5.529, 11.691], [0.916, 9.347, 8.109], [9.263, 3.472, 12.183], [5.81, 2.625, 10.069], [8.475, 10.205, 16.245], [6.688, 1.162, 6.621], [2.116, 5.769, 10.946], [2.917, 7.122, 7.717], [6.892, 7.006, 12.369], [5.352, 6.795, 19.29], [7.176, 2.772, 18.512], [1.46, 0.118, 18.538], [6.808, 0.324, 25.541], [7.803, 8.842, 17.541], [3.947, 9.228, 18.941], [8.738, 6.1, 23.901], [5.966, 1.59, 16.126], [7.967, 7.779, 19.323], [10.002, 4.06, 23.159], [9.364, 5.103, 15.847], [6.873, 6.423, 20.557], [1.684, 6.967, 16.711], [9.466, 2.283, 20.584], [1.628, 4.822, 19.321], [5.312, 3.156, 19.533], [0.23, 2.475, 22.197], [5.336, 5.9, 24.41], [9.229, 7.668, 21.762], [5.629, 2.394, 22.623], [4.119, 2.786, 21.193], [3.649, 9.492, 24.369], [8.494, 3.836, 19.678], [10.384, 5.974, 22.492], [7.675, 7.678, 23.194], [8.718, 5.431, 20.869], [7.179, 0.033, 18.516], [6.425, 1.868, 20.796], [6.72, 4.902, 25.384], [2.012, 6.313, 14.793], [0.44, 7.601, 23.664], [5.568, 9.943, 24.35], [3.584, 7.335, 20.014], [6.57, 8.314, 21.544], [7.482, 2.767, 23.451], [6.339, 6.133, 22.613], [2.408, 2.824, 18.772], [3.408, 7.774, 21.906], [2.06, 2.563, 23.285], [9.758, 9.338, 18.321], [2.812, 0.635, 23.113], [6.134, 7.971, 24.521], [1.289, 1.041, 21.064], [10.007, 7.687, 19.73], [5.174, 8.993, 13.155], [6.454, 0.356, 22.733], [4.694, 4.187, 23.387], [1.63, 3.614, 14.58], [3.582, 6.632, 24.912], [2.951, 4.2, 22.234], [0.558, 9.105, 20.644], [0.22, 10.402, 16.62], [8.617, 9.358, 23.812], [9.961, 0.892, 23.256], [0.593, 6.206, 20.556], [8.973, 2.487, 25.49], [2.056, 6.928, 18.758], [1.909, 5.726, 22.878], [4.529, 1.378, 23.937], [10.24, 0.439, 19.717], [6.495, 4.439, 20.451], [8.25, 1.016, 24.371], [3.669, 7.543, 16.85], [10.241, 9.379, 22.575], [8.375, 4.143, 24.585], [1.3, 3.782, 21.065], [8.784, 10.215, 20.964], [3.759, 0.158, 21.428], [2.532, 7.759, 23.668], [1.527, 9.69, 23.417], [7.729, 1.477, 17.125], [2.909, 0.838, 19.682], [6.432, 0.587, 11.572], [3.11, 9.194, 11.758], [6.623, 10.234, 20.6], [3.293, 4.64, 13.016], [1.554, 1.561, 16.401], [5.835, 8.85, 16.872], [3.364, 5.266, 20.42], [5.364, 6.751, 14.567], [2.65, 2.136, 12.996], [4.792, 1.017, 12.589], [7.879, 5.258, 18.161], [4.548, 1.449, 18.62], [3.77, 1.791, 14.689], [9.72, 1.463, 17.879], [4.859, 4.158, 17.831], [6.784, 4.56, 15.405], [1.74, 4.846, 17.163], [5.538, 5.875, 16.547], [7.687, 0.691, 13.457], [3.645, 2.555, 16.808], [0.341, 3.21, 16.717], [10.249, 4.091, 18.663], [7.145, 9.256, 11.157], [5.325, 0.125, 14.873]]}, "structure_after_r2SCAN": {"cell_angstrom": [10.5, 10.5, 31.0], "elements": "Si O O Si Si Si Si O O Si Si O Si O O O O O O Si O O Si O O O O Si O Si O Si O O O O O O Si O O O Si O Si O Si Si O Si O Si Si O O Si O O O O O O O Si O Si O O O O O O O O O O Hf O O O O O O Hf Hf O Hf Hf Hf Hf O Hf O O Hf Hf Hf O O O O O O Hf Hf O O O O O O O Hf O O Hf O O O O O Hf O Hf O O O O O O O Hf O Hf O Hf Hf O O O Hf O Hf Hf Ce Ce Ce O O O O O Ce O O O O O O O O Ce O Ce Ce O O Ce", "tags": "111001111100101010001101100110101000101010111000011100101001101101110101111211211211111112111211211121221121112122111221211122121221121121112211111111111111111111111111", "positions_angstrom": [[9.314, 0.737, 13.404], [4.622, 4.94, 10.653], [9.728, 2.058, 12.462], [3.596, 3.694, 6.85], [5.059, 10.08, 8.67], [8.215, 4.369, 14.977], [2.654, 5.12, 14.532], [9.716, 9.942, 12.496], [7.728, 7.377, 16.406], [8.771, 6.295, 17.03], [6.963, 6.134, 8.437], [6.933, 4.547, 8.728], [10.164, 9.229, 11.133], [4.485, 0.013, 5.459], [4.2, 7.119, 12.051], [4.47, 0.942, 7.973], [8.626, 4.322, 13.4], [0.477, 1.61, 8.117], [4.698, 9.013, 7.522], [1.615, 8.083, 7.309], [10.24, 0.811, 14.69], [10.327, 5.852, 9.549], [4.222, 6.594, 6.803], [0.148, 4.313, 11.656], [8.175, 3.596, 10.94], [10.227, 4.294, 7.459], [6.672, 10.283, 8.836], [5.504, 7.538, 13.091], [2.014, 0.278, 12.779], [5.058, 1.201, 6.456], [8.593, 2.969, 15.695], [3.952, 9.093, 6.058], [9.954, 10.341, 9.921], [4.401, 7.62, 5.522], [2.312, 8.982, 6.099], [0.42, 6.954, 7.236], [1.023, 8.958, 16.14], [8.428, 6.353, 7.735], [4.335, 3.466, 9.978], [5.656, 6.439, 7.545], [1.215, 8.75, 11.094], [4.059, 3.789, 8.397], [4.2, 9.202, 17.349], [3.283, 2.714, 10.904], [7.276, 3.294, 9.646], [4.502, 2.638, 6.006], [7.608, 0.792, 7.937], [0.862, 3.185, 7.934], [8.03, 2.126, 8.809], [7.611, 7.777, 11.06], [10.102, 6.993, 17.639], [0.888, 4.955, 10.372], [9.959, 5.845, 7.975], [2.048, 3.235, 6.834], [9.228, 7.876, 10.99], [10.395, 0.1, 8.37], [6.971, 7.024, 9.772], [1.39, 3.783, 9.36], [3.802, 5.15, 6.201], [4.472, 9.877, 10.136], [3.683, 10.378, 16.331], [8.996, 0.065, 7.508], [3.886, 4.77, 15.514], [3.566, 5.67, 11.629], [0.916, 9.347, 8.109], [9.285, 3.57, 12.152], [5.822, 2.671, 10.112], [8.42, 10.444, 16.236], [6.688, 1.162, 6.621], [2.15, 5.846, 10.857], [2.917, 7.122, 7.717], [6.897, 7.099, 12.361], [5.316, 7.126, 19.294], [7.121, 2.999, 18.515], [1.409, 0.416, 18.503], [6.791, 0.606, 25.545], [7.781, 9.098, 17.566], [3.843, 9.486, 18.921], [8.721, 6.382, 23.905], [5.939, 1.781, 16.089], [7.962, 7.991, 19.289], [9.985, 4.342, 23.163], [9.31, 5.378, 15.739], [6.838, 6.716, 20.574], [1.639, 7.197, 16.699], [9.431, 2.576, 20.576], [1.576, 5.075, 19.334], [5.265, 3.412, 19.55], [0.2, 2.76, 22.206], [5.319, 6.182, 24.414], [9.207, 7.94, 21.752], [5.608, 2.698, 22.658], [4.087, 3.065, 21.203], [3.632, 9.774, 24.373], [8.44, 4.11, 19.661], [10.367, 6.253, 22.516], [7.658, 7.96, 23.198], [8.678, 5.704, 20.82], [7.117, 0.269, 18.496], [6.397, 2.18, 20.815], [6.704, 5.184, 25.388], [2.005, 6.551, 14.759], [0.424, 7.883, 23.668], [5.551, 10.225, 24.354], [3.52, 7.564, 20.019], [6.564, 8.598, 21.545], [7.465, 3.049, 23.455], [6.336, 6.397, 22.603], [2.384, 3.091, 18.763], [3.4, 8.047, 21.896], [2.043, 2.845, 23.289], [9.728, 9.601, 18.304], [2.796, 0.917, 23.117], [6.117, 8.253, 24.525], [1.255, 1.331, 21.038], [9.995, 7.952, 19.741], [5.242, 9.155, 13.045], [6.437, 0.638, 22.737], [4.677, 4.469, 23.391], [1.605, 3.862, 14.516], [3.565, 6.914, 24.916], [2.924, 4.471, 22.26], [0.533, 9.391, 20.637], [0.21, 10.642, 16.632], [8.6, 9.64, 23.816], [9.944, 1.174, 23.26], [0.566, 6.474, 20.558], [8.956, 2.769, 25.494], [1.976, 7.188, 18.735], [1.892, 6.008, 22.882], [4.512, 1.66, 23.941], [10.192, 0.728, 19.725], [6.439, 4.75, 20.368], [8.233, 1.298, 24.375], [3.649, 7.732, 16.862], [10.228, 9.655, 22.596], [8.358, 4.425, 24.59], [1.272, 4.058, 21.069], [8.759, 10.486, 20.94], [3.753, 0.431, 21.422], [2.515, 8.041, 23.672], [1.51, 9.972, 23.421], [7.687, 1.713, 17.145], [2.868, 1.064, 19.688], [6.321, 0.562, 11.624], [3.082, 9.404, 11.866], [6.561, 10.527, 20.633], [3.303, 4.841, 12.988], [1.504, 1.852, 16.348], [5.772, 9.135, 16.87], [3.327, 5.531, 20.396], [5.272, 7.02, 14.545], [2.56, 2.341, 13.07], [4.604, 0.974, 12.535], [7.847, 5.446, 18.027], [4.488, 1.709, 18.601], [3.764, 1.967, 14.652], [9.669, 1.732, 17.848], [4.833, 4.423, 17.817], [6.734, 4.829, 15.266], [1.719, 5.061, 17.139], [5.538, 6.091, 16.56], [7.643, 0.781, 13.401], [3.557, 2.836, 16.835], [0.24, 3.491, 16.711], [10.21, 4.349, 18.649], [7.186, 9.319, 11.091], [5.29, 0.26, 14.968]]}, "run_times": ["melt and quench of 2 cells with the learned potential PET-MAD, 64 runs (168 atoms): 2,114 to 5,692 s each on 4 vCPUs (AMD EPYC, Intel Xeon).", "r²SCAN relaxation, 128 runs (168 atoms): 595 to 18,327 s each on 16 vCPUs (AMD EPYC, Intel Xeon).", "HSE06 single point, 4 runs (168 atoms): 548 to 1,435 s each on 16 vCPUs (AMD EPYC, Intel Xeon)."]}